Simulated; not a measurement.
{"formula": "Li2AgRhF8", "space_group": "Cmmm", "property": "refractive index and optical absorption", "method": {"name": "r²SCAN by independent particles, moved to HSE06's gap, without excitons, local fields, phonons or spin–orbit coupling", "program": "dft", "known_error": "We have no test on magnets, and in our tests on 54 other crystals with direct gaps over 1.2 eV, it missed the refractive index measured below the gap by 3% on average."}, "notes": ["The onsets share the error of HSE06's gap. In our one test on a magnet of a 4d or 5d metal HSE06's gap was about 2 eV wider than the measured one, and in 44 magnetic insulators of 3d metals it missed by 0.7 eV on average.", "The remaining notes are on the crystal's structure and ground state.", "r²SCAN can choose the wrong magnetic order, or give one to a crystal that really has none."], "caution": "Some of these results are doubtful; see the notes after them.", "values": {"refractive_index_at_long_wavelengths": 1.81, "electronic_permittivity": 3.29, "refractive_index_at_589_nm": 2.09, "refractive_index_at_589_nm_by_polarisation": {"along a": 2.38, "along b": 1.83, "along c": 2.04}, "birefringence_at_long_wavelengths": 0.345, "birefringence_at_589_nm": 0.637, "abbe_number": null, "onset_of_direct_absorption_at_1_per_μm_eV": 2.07, "onset_above_band_gap_eV": 0.01, "onset_of_direct_absorption_at_10_per_μm_eV": 2.89, "direct_absorption_at_589_nm_per_μm": 2.1, "efficiency_of_an_ideal_solar_cell_0.5_μm_thick_by_direct_absorption_percent": 15.8}, "structure": {"cell": {"a": 6.508, "b": 6.517, "c": 6.712}, "sites": [["Li", "4k", 0, 0, 0.2318], ["Ag", "2b", 0.5, 0, 0], ["Rh", "2c", 0.5, 0, 0.5], ["F", "4g", 0.1878, 0, 0], ["F", "4h", 0.2096, 0, 0.5], ["F", "8n", 0, 0.2999, 0.2886]], "relaxed_in": "r²SCAN", "starting_structure": "a calculated one from the Alexandria database"}, "ground_state": {"method": "r²SCAN", "program": "dft", "energy_above_hull_meV_per_atom": 31, "magnetic_order": "antiferromagnetic"}, "notes_on_the_results": {"notes": ["Every transition is moved up by 1.75 eV, which makes the least direct gap 2.06 eV, as in HSE06. That is also its band gap.", "The transition across r²SCAN's least direct gap is forbidden or nearly so: its Kane energy 2|p|²/m is under 0.01 eV. No transition at that point up to 3.0 eV higher has a mean Kane energy of 1 eV.", "Some polarisation reaches 1 per μm at 2.06 eV, and at 2.15 eV all of them do, a spread of 0.09 eV. By axis, it is first reached at 2.07 eV along a, 2.06 eV along b and 2.13 eV along c.", "Up to 9 eV, the mean ε₂, smoothed by 0.1 eV, has 6 peaks, of which the lowest in energy and the most prominent are 0.61 at 2.2 eV, 3.5 at 3.0 eV, 2.9 at 3.4 eV and 3.5 at 5.3 eV.", "Light of 589 nm lies above the direct gap, so the index there is the real part of a complex one, which we haven't tested and which can change fast with the wavelength. The mean index rises by 0.0950 from 656 to 486 nm, for an Abbe number of 11.6, which doesn't count, since the crystal absorbs at or near those wavelengths.", "Sunlight (AM1.5G) offers 13.4 mA/cm² above the band gap of 2.06 eV, of which a film 500 nm thick on a mirror, with no reflection at its front, absorbs 9.8. With only the radiative loss of a perfect absorber with that gap, a film's efficiency would be 15.8%. That is as uncertain as the absorption near the edge.", "The shift exceeds the gap that it corrects, so the strength of the absorption near the edge is uncertain. Where that absorption is strong, the index is uncertain too, even at long wavelengths. In a magnet one shift for all transitions is crude, and those within an ion's own shell, which colour many such crystals, are missing. Its magnetic order, with its orbitals, has less symmetry than the given structure, and so adds to any difference between polarisations. Domains, or warmth, would average that part out.", "The order of its spins splits polarisations that the given structure makes alike, so the spread of the onsets is unsure, and the birefringence may owe something to that order.", "The remaining notes are on the crystal's structure and ground state.", "In its magnetic order, a distortion shifts atoms by up to 0.01 Å, which is averaged out in the structure that is given.", "Without a U, the gap in r²SCAN of a compound with moments on an open d shell can be several times too narrow.", "The ground state leaves out spin–orbit coupling, which is strong on Rh, and can change or remove the moments, and with them the order and any gap."]}, "run_times": {"this_property": ["HSE06 single point with band energies (24 atoms, 30 k-points, bands at 9 k-points, spin-polarised): 74 s on 16 vCPUs (Intel Xeon).", "r²SCAN single point with independent-particle optics (24 atoms, 320 k-points, 160-point k-mesh for the optics, 173 bands, k·p interpolation between the k-points, spin-polarised): 63 s on 16 vCPUs (AMD EPYC).", "r²SCAN single point with independent-particle optics (24 atoms, 320 k-points, 1 k-point for the optics, 38 empty bands, spin-polarised): 72 s on 16 vCPUs (Intel Xeon).", "Together these used 56 vCPU-minutes."]}}